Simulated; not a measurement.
{"subject": "A step of wet etching: the Si–N bond of Si(OSiH₃)(NH₂)₂–NHSiH₃, attacked in water by H₃PO₄, with 3 further water molecules", "context": "The cluster is a free molecule that stands for one site of silicon oxynitride, with no lattice to hold it. The etchant is met in hot phosphoric acid. Clusters and etchants are crossed systematically, so this needn't be a workable etch, and one step's rate isn't a film's etch rate.", "cluster_smiles": "N[Si:1](N)(O[SiH3])[NH:2][SiH3]", "etchant_smiles": "[OH:3]P(O)(O)=O", "numbered_atoms": "1 is the centre, 2 leaves it, and 3 or an atom like it attacks. Protons on N, O, S and halogens are free to move, so the names are of the starting forms.", "total_charge": 0, "method": {"search": "A learned potential (OrbMol-v2), with a correction for the solvent that we fitted to DFT, searched at random for the complexes, intermediates and saddles, with protons passing directly or by way of the other molecules. It kept only paths on which the named etchant breaks the named bond, though a water may bind the centre too, and which leave the cluster's other bonds whole. So an attack by another of the molecules, on another bond or on a capping group may be faster. Most of that search ran on a quicker network that we taught to copy the potential, which then refined the lowest. All structures are closed shells, so no path by way of radicals, or of the solid's own electrons and holes, was searched.", "structures_and_vibrations": "B3LYP-D4 in PySCF, in a C-PCM continuum of water with SMD's radii (but at least 2 Å for metals), then converged the lowest candidates, followed each saddle downhill to both its ends by relaxations in short steps, and gave the vibrations, by differences of its forces. Its basis is def2-SVP on H to F, and def2-TZVP on heavier atoms without the main groups' f functions, with diffuse functions on N, chalcogens and halogens. Every structure, vibration and energy here is from DFT or beyond. ", "energies": "Final energies are single points by PySCF, in the def2-TZVPD basis with density fitting, in SMD's continuum of water at 25 °C, with SMD18's radii for Br and I and at least 2 Å for each metal. Elements past Kr have def2's scalar-relativistic core potentials, and there is no other relativity, no spin–orbit coupling and no counterpoise correction. The second continuum is C-PCM, with 1.2 times the van der Waals radii (1.32 Å for H, and at least 2.4 Å for metals) and no surface tensions. The values in a vacuum are on the same structures. There most ions with two or more negative charges don't bind their last electrons, which only the basis holds in. CCSD(T) is a composite estimate of its basis limit in a vacuum, with ωB97M-V's solvation energy added: Hartree–Fock in quadruple zeta, MP2's correlation extrapolated from triple and quadruple zeta (both by PySCF), and Psi4's DLPNO-CCSD(T) less its local MP2 in triple zeta, with its normal cut-offs, but for a tight one on pairs and looser ones on triples. The bases are jun-cc-pV(n+d)Z for H, B to F and Al to Cl, cc-pwCVnZ for the d block, and aug-cc-pwCVnZ less its highest diffuse shell for the heavier p block, with core potentials from Cu on. The d block's outer cores and the heavier p block's d shells are correlated, and other cores are frozen. On 14 small reactions of ours, the local approximation was 0.014 eV (0.6% of their mean size) from canonical CCSD(T) on average, and at most 0.04 eV (3%), and bound every complex a little too weakly.", "charges_and_bond_orders": "Charges, Wiberg's bond orders (both in intrinsic atomic orbitals) and frontier levels are ωB97M-V's in SMD. Atoms are numbered by their lines in that point's own structure, and angles are in degrees.", "free_energies": "A free energy adds to each method's energy the zero-point and thermal terms of a rigid rotor and harmonic oscillator, with Grimme's free-rotor entropy for soft modes, at 1 mol/L. Each state is the lowest arrangement that was found for it, with no symmetry number or entropy of conformers, so values are for one bond. Changes of conformer and of hydrogen bonds, the moves of protons away from an intermediate's centre or within the reactants' and products' complexes, and a metal's uptake of water are all taken to be fast.", "barriers_and_rates": "The barrier is the largest rise in free energy along the path, from the separate reactants, their complex, or any intermediate that is reached before that rise's top. B3LYP-D4, with estimated thermal terms, judges which minima off the path are so reached. But where such a minimum seemed deep enough to raise the barrier, and its way in lay within about 30 kJ/mol of that top, ωB97M-V at 25 °C settles it for all methods. Every method's barrier is along the path that is lowest by ωB97M-V, which needn't be its own lowest. Rates are Eyring's, with no tunnelling or recrossing. The continuum is that of pure water at 25 °C at every temperature, which is a rough stand-in for a hot or concentrated bath, and its own entropy is counted in the energy. Bringing molecules together costs a gas's entropy here, so a barrier from the separate reactants probably grows too fast with temperature, by roughly 15 kJ/mol in 100 K, and these rates give no reliable activation energy."}, "known_errors": "These calculations missed their check against measurements, in every method. On 31 measured rates of molecules in water, ωB97M-V's barriers are 13 kJ/mol (17%) off on average, which is over a hundredfold in rate. It orders 49 of 53 clearly different pairs of molecules' rates rightly, but its differences are about as far off as the measured ones are large. Against 19 etch rates of Si, Ge and their compounds, each taken as one site's barrier, it's 27 kJ/mol (30%) off, and orders only 16 of 21 clear pairs rightly, so it doesn't predict selectivities. Its 22 activation energies are 30 kJ/mol (51%) too low on average. No molecule tested an oxidation, fluoride's attack on Si, or any bond of Si or Ge but Si–O, and nothing tested HfO₂, ZrO₂, a low-k film or any III–V compound but AlN. For Si–N bonds, ωB97M-V's barriers are 38 kJ/mol (40%) too low on average against six etch rates of silicon nitride, and they wrongly make it faster than silica in dilute HF. In our own tests, three new searches in place of the one, with an earlier and less thorough way of following them up, moved 102 barriers by 4 kJ/mol (6%) on average, 13 of them by over 10, and by at most 26. Converging and vibrating the structures again in a triple-zeta basis on every atom moved 21 smaller cases' barriers by 1.2 kJ/mol (1.4%) on average, and by at most 4. The forces leave out the grid's response. Adding it, on a finer grid, moved 34 structures' free energies by 0.3 kJ/mol on average (0.4% of a typical barrier), and by at most 3.", "separate_reactants": {"about": "The zero of every level is the cluster alone at 1 mol/L, and the etchant together with its waters at 1 mol/L, each in the continuum.", "cluster": {"centre": "Si2", "centre's_charge": 1.8, "centre's_neighbours": [{"atoms": "Si2–N4", "group": "NH(Si), which leaves", "length_ang": 1.722, "bond_order": 0.75, "charge": -1.2, "hydrogen_bonds_accepted": 0}, {"atoms": "Si2–N1", "group": "NH₂", "length_ang": 1.71, "bond_order": 0.82, "charge": -1.06, "hydrogen_bonds_accepted": 0, "angle_from_the_leaving_atom": 120}, {"atoms": "Si2–N3", "group": "NH₂", "length_ang": 1.702, "bond_order": 0.84, "charge": -1.05, "hydrogen_bonds_accepted": 0, "angle_from_the_leaving_atom": 108}, {"atoms": "Si2–O6", "group": "O(Si)", "length_ang": 1.654, "bond_order": 0.67, "charge": -1.02, "hydrogen_bonds_accepted": 0, "angle_from_the_leaving_atom": 101}], "highest_filled_eV": -9.398, "lowest_empty_eV": 0.854}, "etchant_with_its_waters": {"molecules": "H₃PO₄ + 3 H₂O", "highest_filled_eV": -11.023, "imaginary_modes_counted_as_real_per_cm": ["14i"]}}, "mechanism": "associative: the centre takes a new group, and the bond breaks afterwards", "lowest_path_found": [{"point": "the reactants' complex", "molecules": "Si₃H₁₂N₃O⁺ + H₂PO₄⁻ + 3 H₂O", "free_energy_at_25_C_kJ_per_mol": {"ωB97M-V": 7.2, "PBE0-D3(BJ)": -6.2, "r²SCAN-D4": -1.5, "LC-ωPBE-D3(BJ)": 0.6, "ωB97M-V in C-PCM": 13.7}, "energy_without_thermal_terms_by_ωB97M-V_kJ_per_mol": -68.7, "centre": "Si2", "centre's_charge": 1.83, "centre's_neighbours": [{"atoms": "Si2–N6", "group": "NH(Si), which leaves", "length_ang": 1.705, "bond_order": 0.8, "charge": -1.19, "hydrogen_bonds_accepted": 1}, {"atoms": "Si2–N1", "group": "NH₂", "length_ang": 1.679, "bond_order": 0.89, "charge": -1.04, "hydrogen_bonds_accepted": 0, "angle_from_the_leaving_atom": 110}, {"atoms": "Si2–N3", "group": "NH₃", "length_ang": 1.823, "bond_order": 0.57, "charge": -0.81, "hydrogen_bonds_accepted": 0, "angle_from_the_leaving_atom": 104}, {"atoms": "Si2–O4", "group": "O(Si)", "length_ang": 1.619, "bond_order": 0.76, "charge": -1.0, "hydrogen_bonds_accepted": 0, "angle_from_the_leaving_atom": 117}]}, {"point": "saddle 1", "what": "Between the two ends of its descents, Si2–O11 forms.", "unstable_mode_per_cm": "56i", "that_mode_mostly_changes": ["Si2–O11"], "free_energy_at_25_C_kJ_per_mol": {"ωB97M-V": 12.0, "PBE0-D3(BJ)": 6.3, "r²SCAN-D4": 5.2, "LC-ωPBE-D3(BJ)": 6.6, "ωB97M-V in C-PCM": 18.8}, "energy_without_thermal_terms_by_ωB97M-V_kJ_per_mol": -74.9, "centre": "Si2", "centre's_charge": 1.8, "centre's_neighbours": [{"atoms": "Si2–N6", "group": "NH(Si), which leaves", "length_ang": 1.7, "bond_order": 0.83, "charge": -1.17, "hydrogen_bonds_accepted": 0}, {"atoms": "Si2–N1", "group": "NH₂", "length_ang": 1.714, "bond_order": 0.82, "charge": -1.0, "hydrogen_bonds_accepted": 1, "angle_from_the_leaving_atom": 128}, {"atoms": "Si2–N3", "group": "NH₃", "length_ang": 1.846, "bond_order": 0.55, "charge": -0.79, "hydrogen_bonds_accepted": 0, "angle_from_the_leaving_atom": 111}, {"atoms": "Si2–O4", "group": "O(Si)", "length_ang": 1.652, "bond_order": 0.69, "charge": -1.02, "hydrogen_bonds_accepted": 0, "angle_from_the_leaving_atom": 105}, {"atoms": "Si2–O11", "group": "O(P)", "length_ang": 2.429, "bond_order": 0.15, "charge": -1.01, "hydrogen_bonds_accepted": 1, "angle_from_the_leaving_atom": 77}]}, {"point": "intermediate 1", "what": "an adduct", "molecules": "Si₃H₁₄PN₃O₅ + 3 H₂O", "free_energy_at_25_C_kJ_per_mol": {"ωB97M-V": -27.0, "PBE0-D3(BJ)": -29.4, "r²SCAN-D4": -31.2, "LC-ωPBE-D3(BJ)": -32.1, "ωB97M-V in C-PCM": -19.9}, "energy_without_thermal_terms_by_ωB97M-V_kJ_per_mol": -116.8, "centre": "Si2", "centre's_charge": 1.76, "centre's_neighbours": [{"atoms": "Si2–N6", "group": "NH(Si), which leaves", "length_ang": 1.729, "bond_order": 0.77, "charge": -1.18, "hydrogen_bonds_accepted": 0}, {"atoms": "Si2–N1", "group": "NH₃", "length_ang": 2.013, "bond_order": 0.41, "charge": -0.76, "hydrogen_bonds_accepted": 0, "angle_from_the_leaving_atom": 89}, {"atoms": "Si2–N3", "group": "NH₂", "length_ang": 1.739, "bond_order": 0.77, "charge": -1.0, "hydrogen_bonds_accepted": 1, "angle_from_the_leaving_atom": 124}, {"atoms": "Si2–O4", "group": "O(Si)", "length_ang": 1.664, "bond_order": 0.67, "charge": -1.02, "hydrogen_bonds_accepted": 0, "angle_from_the_leaving_atom": 118}, {"atoms": "Si2–O12", "group": "O(P)", "length_ang": 1.797, "bond_order": 0.48, "charge": -0.97, "hydrogen_bonds_accepted": 0, "angle_from_the_leaving_atom": 88}]}, {"point": "saddle 2", "what": "Between the two ends of its descents, H31 moves from O12 to N1.", "unstable_mode_per_cm": "331i", "that_mode_mostly_changes": ["N1–H31", "O12–H31"], "free_energy_at_25_C_kJ_per_mol": {"ωB97M-V": -21.9, "PBE0-D3(BJ)": -32.3, "r²SCAN-D4": -32.1, "LC-ωPBE-D3(BJ)": -34.8, "ωB97M-V in C-PCM": -9.8}, "energy_without_thermal_terms_by_ωB97M-V_kJ_per_mol": -101.7, "centre": "Si2", "centre's_charge": 1.77, "centre's_neighbours": [{"atoms": "Si2–N6", "group": "NH(Si), which leaves", "length_ang": 1.734, "bond_order": 0.78, "charge": -1.16, "hydrogen_bonds_accepted": 1}, {"atoms": "Si2–N1", "group": "NH₂", "length_ang": 1.784, "bond_order": 0.67, "charge": -0.94, "hydrogen_bonds_accepted": 1, "angle_from_the_leaving_atom": 123}, {"atoms": "Si2–N3", "group": "NH₃", "length_ang": 2.001, "bond_order": 0.42, "charge": -0.76, "hydrogen_bonds_accepted": 0, "angle_from_the_leaving_atom": 89}, {"atoms": "Si2–O4", "group": "O(Si)", "length_ang": 1.65, "bond_order": 0.71, "charge": -1.01, "hydrogen_bonds_accepted": 0, "angle_from_the_leaving_atom": 124}, {"atoms": "Si2–O8", "group": "O(P)", "length_ang": 1.801, "bond_order": 0.49, "charge": -0.97, "hydrogen_bonds_accepted": 0, "angle_from_the_leaving_atom": 88}], "other_changing_bonds": [{"atoms": "N1–H31", "length_ang": 1.449, "bond_order": 0.3}, {"atoms": "O12–H31", "length_ang": 1.106, "bond_order": 0.54}]}, {"point": "intermediate 2", "what": "an adduct", "molecules": "Si₃H₁₄PN₃O₅ + 3 H₂O", "free_energy_at_25_C_kJ_per_mol": {"ωB97M-V": -52.6, "PBE0-D3(BJ)": -57.2, "r²SCAN-D4": -60.2, "LC-ωPBE-D3(BJ)": -60.3, "ωB97M-V in C-PCM": -45.7}, "energy_without_thermal_terms_by_ωB97M-V_kJ_per_mol": -144.2, "centre": "Si2", "centre's_charge": 1.8, "centre's_neighbours": [{"atoms": "Si2–N6", "group": "NH(Si), which leaves", "length_ang": 1.717, "bond_order": 0.81, "charge": -1.18, "hydrogen_bonds_accepted": 0}, {"atoms": "Si2–N1", "group": "NH₃", "length_ang": 1.954, "bond_order": 0.46, "charge": -0.76, "hydrogen_bonds_accepted": 0, "angle_from_the_leaving_atom": 91}, {"atoms": "Si2–N3", "group": "NH₃", "length_ang": 1.957, "bond_order": 0.46, "charge": -0.77, "hydrogen_bonds_accepted": 0, "angle_from_the_leaving_atom": 93}, {"atoms": "Si2–O4", "group": "O(Si)", "length_ang": 1.645, "bond_order": 0.69, "charge": -1.02, "hydrogen_bonds_accepted": 0, "angle_from_the_leaving_atom": 122}, {"atoms": "Si2–O12", "group": "O(P)", "length_ang": 1.668, "bond_order": 0.65, "charge": -0.99, "hydrogen_bonds_accepted": 0, "angle_from_the_leaving_atom": 124}]}, {"point": "saddle 3", "what": "Between the two ends of its descents, Si2–O12 forms.", "unstable_mode_per_cm": "132i", "that_mode_mostly_changes": ["Si2–O12"], "free_energy_at_25_C_kJ_per_mol": {"ωB97M-V": -32.5, "PBE0-D3(BJ)": -33.8, "r²SCAN-D4": -36.5, "LC-ωPBE-D3(BJ)": -40.6, "ωB97M-V in C-PCM": -26.3}, "energy_without_thermal_terms_by_ωB97M-V_kJ_per_mol": -122.1, "centre": "Si2", "centre's_charge": 1.76, "centre's_neighbours": [{"atoms": "Si2–N6", "group": "NH(Si), which leaves", "length_ang": 1.735, "bond_order": 0.72, "charge": -1.2, "hydrogen_bonds_accepted": 0}, {"atoms": "Si2–N1", "group": "NH₃", "length_ang": 1.945, "bond_order": 0.47, "charge": -0.75, "hydrogen_bonds_accepted": 0, "angle_from_the_leaving_atom": 97}, {"atoms": "Si2–N3", "group": "NH₃", "length_ang": 1.955, "bond_order": 0.46, "charge": -0.75, "hydrogen_bonds_accepted": 0, "angle_from_the_leaving_atom": 97}, {"atoms": "Si2–O4", "group": "O(Si)", "length_ang": 1.68, "bond_order": 0.65, "charge": -1.02, "hydrogen_bonds_accepted": 0, "angle_from_the_leaving_atom": 104}, {"atoms": "Si2–O11", "group": "O(P)", "length_ang": 1.757, "bond_order": 0.55, "charge": -1.0, "hydrogen_bonds_accepted": 0, "angle_from_the_leaving_atom": 97}, {"atoms": "Si2–O12", "group": "O(P)", "length_ang": 2.272, "bond_order": 0.22, "charge": -1.05, "hydrogen_bonds_accepted": 0, "angle_from_the_leaving_atom": 167}]}, {"point": "intermediate 3", "what": "an adduct", "molecules": "Si₃H₁₄PN₃O₅ + 3 H₂O", "free_energy_at_25_C_kJ_per_mol": {"ωB97M-V": -40.9, "PBE0-D3(BJ)": -44.0, "r²SCAN-D4": -45.2, "LC-ωPBE-D3(BJ)": -51.7, "ωB97M-V in C-PCM": -34.5}, "energy_without_thermal_terms_by_ωB97M-V_kJ_per_mol": -128.2, "centre": "Si2", "centre's_charge": 1.75, "centre's_neighbours": [{"atoms": "Si2–N6", "group": "NH(Si), which leaves", "length_ang": 1.759, "bond_order": 0.68, "charge": -1.2, "hydrogen_bonds_accepted": 0}, {"atoms": "Si2–N1", "group": "NH₃", "length_ang": 1.969, "bond_order": 0.44, "charge": -0.75, "hydrogen_bonds_accepted": 0, "angle_from_the_leaving_atom": 93}, {"atoms": "Si2–N3", "group": "NH₃", "length_ang": 1.961, "bond_order": 0.45, "charge": -0.74, "hydrogen_bonds_accepted": 0, "angle_from_the_leaving_atom": 93}, {"atoms": "Si2–O4", "group": "O(Si)", "length_ang": 1.693, "bond_order": 0.6, "charge": -1.02, "hydrogen_bonds_accepted": 0, "angle_from_the_leaving_atom": 96}, {"atoms": "Si2–O11", "group": "O(P)", "length_ang": 1.842, "bond_order": 0.48, "charge": -1.01, "hydrogen_bonds_accepted": 0, "angle_from_the_leaving_atom": 94}, {"atoms": "Si2–O12", "group": "O(P)", "length_ang": 1.895, "bond_order": 0.43, "charge": -0.99, "hydrogen_bonds_accepted": 1, "angle_from_the_leaving_atom": 169}]}, {"point": "saddle 4", "what": "Between the two ends of its descents, H23 moves from O13 to N6.", "unstable_mode_per_cm": "214i", "that_mode_mostly_changes": ["N6–H23", "O13–H23"], "free_energy_at_25_C_kJ_per_mol": {"ωB97M-V": -8.3, "PBE0-D3(BJ)": -20.6, "r²SCAN-D4": -25.2, "LC-ωPBE-D3(BJ)": -25.1, "ωB97M-V in C-PCM": 9.2}, "energy_without_thermal_terms_by_ωB97M-V_kJ_per_mol": -104.2, "centre": "Si2", "centre's_charge": 1.74, "centre's_neighbours": [{"atoms": "Si2–N6", "group": "NH(Si), which leaves", "length_ang": 1.843, "bond_order": 0.6, "charge": -1.09, "hydrogen_bonds_accepted": 1}, {"atoms": "Si2–N1", "group": "NH₃", "length_ang": 1.952, "bond_order": 0.46, "charge": -0.75, "hydrogen_bonds_accepted": 0, "angle_from_the_leaving_atom": 90}, {"atoms": "Si2–N3", "group": "NH₃", "length_ang": 2.011, "bond_order": 0.43, "charge": -0.75, "hydrogen_bonds_accepted": 0, "angle_from_the_leaving_atom": 174}, {"atoms": "Si2–O4", "group": "O(Si)", "length_ang": 1.703, "bond_order": 0.6, "charge": -1.02, "hydrogen_bonds_accepted": 0, "angle_from_the_leaving_atom": 92}, {"atoms": "Si2–O11", "group": "O(P)", "length_ang": 1.822, "bond_order": 0.49, "charge": -1.0, "hydrogen_bonds_accepted": 1, "angle_from_the_leaving_atom": 93}, {"atoms": "Si2–O12", "group": "O(P)", "length_ang": 1.796, "bond_order": 0.51, "charge": -1.02, "hydrogen_bonds_accepted": 0, "angle_from_the_leaving_atom": 98}], "other_changing_bonds": [{"atoms": "N6–H23", "length_ang": 1.482, "bond_order": 0.27}, {"atoms": "O13–H23", "length_ang": 1.097, "bond_order": 0.56}]}, {"point": "intermediate 4", "what": "an adduct", "molecules": "Si₃H₁₄PN₃O₅ + 3 H₂O", "free_energy_at_25_C_kJ_per_mol": {"ωB97M-V": -56.0, "PBE0-D3(BJ)": -58.9, "r²SCAN-D4": -59.8, "LC-ωPBE-D3(BJ)": -69.8, "ωB97M-V in C-PCM": -41.8}, "energy_without_thermal_terms_by_ωB97M-V_kJ_per_mol": -156.7, "centre": "Si2", "centre's_charge": 1.75, "centre's_neighbours": [{"atoms": "Si2–N6", "group": "NH₂(Si), which leaves", "length_ang": 1.923, "bond_order": 0.49, "charge": -0.94, "hydrogen_bonds_accepted": 0}, {"atoms": "Si2–N1", "group": "NH₃", "length_ang": 1.955, "bond_order": 0.46, "charge": -0.74, "hydrogen_bonds_accepted": 0, "angle_from_the_leaving_atom": 88}, {"atoms": "Si2–N3", "group": "NH₃", "length_ang": 1.945, "bond_order": 0.47, "charge": -0.76, "hydrogen_bonds_accepted": 0, "angle_from_the_leaving_atom": 89}, {"atoms": "Si2–O4", "group": "O(Si)", "length_ang": 1.692, "bond_order": 0.6, "charge": -1.02, "hydrogen_bonds_accepted": 0, "angle_from_the_leaving_atom": 94}, {"atoms": "Si2–O11", "group": "O(P)", "length_ang": 1.787, "bond_order": 0.53, "charge": -1.03, "hydrogen_bonds_accepted": 0, "angle_from_the_leaving_atom": 89}, {"atoms": "Si2–O12", "group": "O(P)", "length_ang": 1.786, "bond_order": 0.53, "charge": -1.02, "hydrogen_bonds_accepted": 0, "angle_from_the_leaving_atom": 169}]}, {"point": "saddle 5", "what": "Between the two ends of its descents, Si2–N6 breaks.", "unstable_mode_per_cm": "59i", "that_mode_mostly_changes": ["Si2–N6"], "free_energy_at_25_C_kJ_per_mol": {"ωB97M-V": -23.3, "PBE0-D3(BJ)": -25.9, "r²SCAN-D4": -28.1, "LC-ωPBE-D3(BJ)": -30.1, "ωB97M-V in C-PCM": -11.5}, "energy_without_thermal_terms_by_ωB97M-V_kJ_per_mol": -111.1, "centre": "Si2", "centre's_charge": 1.82, "centre's_neighbours": [{"atoms": "Si2–N6", "group": "NH₂(Si), which leaves", "length_ang": 3.105, "bond_order": 0.05, "charge": -1.03, "hydrogen_bonds_accepted": 0}, {"atoms": "Si2–N1", "group": "NH₃", "length_ang": 1.884, "bond_order": 0.51, "charge": -0.77, "hydrogen_bonds_accepted": 0, "angle_from_the_leaving_atom": 77}, {"atoms": "Si2–N3", "group": "NH₃", "length_ang": 1.857, "bond_order": 0.54, "charge": -0.78, "hydrogen_bonds_accepted": 0, "angle_from_the_leaving_atom": 169}, {"atoms": "Si2–O4", "group": "O(Si)", "length_ang": 1.638, "bond_order": 0.72, "charge": -1.0, "hydrogen_bonds_accepted": 0, "angle_from_the_leaving_atom": 75}, {"atoms": "Si2–O8", "group": "O(P)", "length_ang": 1.782, "bond_order": 0.54, "charge": -1.01, "hydrogen_bonds_accepted": 0, "angle_from_the_leaving_atom": 98}, {"atoms": "Si2–O11", "group": "O(P)", "length_ang": 1.713, "bond_order": 0.65, "charge": -1.0, "hydrogen_bonds_accepted": 0, "angle_from_the_leaving_atom": 73}]}, {"point": "the products' complex", "molecules": "Si₂H₈PN₂O₅⁻ + SiH₆N⁺ + 3 H₂O", "free_energy_at_25_C_kJ_per_mol": {"ωB97M-V": -31.9, "PBE0-D3(BJ)": -42.7, "r²SCAN-D4": -42.4, "LC-ωPBE-D3(BJ)": -37.2, "ωB97M-V in C-PCM": -26.5}, "energy_without_thermal_terms_by_ωB97M-V_kJ_per_mol": -107.2, "centre": "Si2", "centre's_charge": 1.86, "centre's_neighbours": [{"atoms": "Si2–N6", "group": "NH₃(Si), which leaves", "length_ang": 3.665, "bond_order": 0, "charge": -0.81, "hydrogen_bonds_accepted": 0}, {"atoms": "Si2–N1", "group": "NH₂", "length_ang": 1.715, "bond_order": 0.79, "charge": -1.03, "hydrogen_bonds_accepted": 1}, {"atoms": "Si2–N3", "group": "NH₂", "length_ang": 1.715, "bond_order": 0.79, "charge": -1.03, "hydrogen_bonds_accepted": 1}, {"atoms": "Si2–O4", "group": "O(Si)", "length_ang": 1.626, "bond_order": 0.74, "charge": -1.01, "hydrogen_bonds_accepted": 0}, {"atoms": "Si2–O12", "group": "O(P)", "length_ang": 1.644, "bond_order": 0.69, "charge": -0.99, "hydrogen_bonds_accepted": 0}], "imaginary_modes_counted_as_real_per_cm": ["28i"]}], "another_path": {"mechanism": "associative: the centre takes a new group, and the bond breaks afterwards", "points": ["the reactants' complex", "saddle 1", "intermediate 1", "saddle 2", "intermediate 2", {"point": "saddle 6", "what": "Between the two ends of its descents, H23 moves from O13 to N6 and H30 moves from O10 to O13.", "unstable_mode_per_cm": "904i", "that_mode_mostly_changes": ["O13–H23", "N6–H23"], "free_energy_at_25_C_kJ_per_mol": {"ωB97M-V": 18.1, "PBE0-D3(BJ)": 0.5, "r²SCAN-D4": -5.1, "LC-ωPBE-D3(BJ)": 2.4, "ωB97M-V in C-PCM": 36.3}, "energy_without_thermal_terms_by_ωB97M-V_kJ_per_mol": -75.1, "centre": "Si2", "centre's_charge": 1.81, "centre's_neighbours": [{"atoms": "Si2–N6", "group": "NH₂(Si), which leaves", "length_ang": 1.815, "bond_order": 0.62, "charge": -1.04, "hydrogen_bonds_accepted": 0}, {"atoms": "Si2–N1", "group": "NH₃", "length_ang": 1.942, "bond_order": 0.47, "charge": -0.77, "hydrogen_bonds_accepted": 0, "angle_from_the_leaving_atom": 91}, {"atoms": "Si2–N3", "group": "NH₃", "length_ang": 1.943, "bond_order": 0.47, "charge": -0.76, "hydrogen_bonds_accepted": 0, "angle_from_the_leaving_atom": 89}, {"atoms": "Si2–O4", "group": "O(Si)", "length_ang": 1.627, "bond_order": 0.74, "charge": -1.0, "hydrogen_bonds_accepted": 0, "angle_from_the_leaving_atom": 117}, {"atoms": "Si2–O12", "group": "O(P)", "length_ang": 1.638, "bond_order": 0.73, "charge": -1.0, "hydrogen_bonds_accepted": 0, "angle_from_the_leaving_atom": 120}], "other_changing_bonds": [{"atoms": "N6–H23", "length_ang": 1.248, "bond_order": 0.47}, {"atoms": "O10–H30", "length_ang": 1.559, "bond_order": 0.18}, {"atoms": "O13–H23", "length_ang": 1.278, "bond_order": 0.37}, {"atoms": "O13–H30", "length_ang": 1.026, "bond_order": 0.66}]}, {"point": "intermediate 5", "what": "an adduct", "molecules": "Si₃H₁₄PN₃O₅ + 3 H₂O", "free_energy_at_25_C_kJ_per_mol": {"ωB97M-V": 3.2, "PBE0-D3(BJ)": -7.2, "r²SCAN-D4": -9.7, "LC-ωPBE-D3(BJ)": -10.0, "ωB97M-V in C-PCM": 23.2}, "energy_without_thermal_terms_by_ωB97M-V_kJ_per_mol": -99.8, "centre": "Si2", "centre's_charge": 1.82, "centre's_neighbours": [{"atoms": "Si2–N6", "group": "NH₂(Si), which leaves", "length_ang": 1.954, "bond_order": 0.47, "charge": -0.94, "hydrogen_bonds_accepted": 0}, {"atoms": "Si2–N1", "group": "NH₃", "length_ang": 1.852, "bond_order": 0.56, "charge": -0.79, "hydrogen_bonds_accepted": 0, "angle_from_the_leaving_atom": 89}, {"atoms": "Si2–N3", "group": "NH₃", "length_ang": 1.91, "bond_order": 0.5, "charge": -0.77, "hydrogen_bonds_accepted": 0, "angle_from_the_leaving_atom": 174}, {"atoms": "Si2–O4", "group": "O(Si)", "length_ang": 1.619, "bond_order": 0.75, "charge": -1.0, "hydrogen_bonds_accepted": 0, "angle_from_the_leaving_atom": 94}, {"atoms": "Si2–O12", "group": "O(P)", "length_ang": 1.632, "bond_order": 0.74, "charge": -0.99, "hydrogen_bonds_accepted": 0, "angle_from_the_leaving_atom": 86}]}, {"point": "saddle 7", "what": "Between the two ends of its descents, H17 moves from N1 to O14 and H33 moves from O14 to O8.", "unstable_mode_per_cm": "928i", "that_mode_mostly_changes": ["N1–H17", "O14–H17"], "free_energy_at_25_C_kJ_per_mol": {"ωB97M-V": 10.3, "PBE0-D3(BJ)": -6.2, "r²SCAN-D4": -11.4, "LC-ωPBE-D3(BJ)": -5.7, "ωB97M-V in C-PCM": 28.8}, "energy_without_thermal_terms_by_ωB97M-V_kJ_per_mol": -82.1, "centre": "Si2", "centre's_charge": 1.81, "centre's_neighbours": [{"atoms": "Si2–N6", "group": "NH₂(Si), which leaves", "length_ang": 1.981, "bond_order": 0.44, "charge": -0.93, "hydrogen_bonds_accepted": 0}, {"atoms": "Si2–N1", "group": "NH₂", "length_ang": 1.789, "bond_order": 0.66, "charge": -0.9, "hydrogen_bonds_accepted": 1, "angle_from_the_leaving_atom": 89}, {"atoms": "Si2–N3", "group": "NH₃", "length_ang": 1.922, "bond_order": 0.48, "charge": -0.77, "hydrogen_bonds_accepted": 0, "angle_from_the_leaving_atom": 176}, {"atoms": "Si2–O4", "group": "O(Si)", "length_ang": 1.626, "bond_order": 0.74, "charge": -1.0, "hydrogen_bonds_accepted": 0, "angle_from_the_leaving_atom": 93}, {"atoms": "Si2–O12", "group": "O(P)", "length_ang": 1.643, "bond_order": 0.71, "charge": -0.99, "hydrogen_bonds_accepted": 0, "angle_from_the_leaving_atom": 86}], "other_changing_bonds": [{"atoms": "N1–H17", "length_ang": 1.322, "bond_order": 0.41}, {"atoms": "O8–H33", "length_ang": 1.526, "bond_order": 0.2}, {"atoms": "O14–H17", "length_ang": 1.2, "bond_order": 0.44}, {"atoms": "O14–H33", "length_ang": 1.036, "bond_order": 0.64}]}, {"point": "intermediate 6", "what": "an adduct", "molecules": "Si₃H₁₄PN₃O₅ + 3 H₂O", "free_energy_at_25_C_kJ_per_mol": {"ωB97M-V": -32.7, "PBE0-D3(BJ)": -39.0, "r²SCAN-D4": -39.7, "LC-ωPBE-D3(BJ)": -41.7, "ωB97M-V in C-PCM": -22.8}, "energy_without_thermal_terms_by_ωB97M-V_kJ_per_mol": -129.3, "centre": "Si2", "centre's_charge": 1.79, "centre's_neighbours": [{"atoms": "Si2–N6", "group": "NH₂(Si), which leaves", "length_ang": 1.973, "bond_order": 0.44, "charge": -0.93, "hydrogen_bonds_accepted": 0}, {"atoms": "Si2–N1", "group": "NH₂", "length_ang": 1.723, "bond_order": 0.81, "charge": -1.01, "hydrogen_bonds_accepted": 1, "angle_from_the_leaving_atom": 90}, {"atoms": "Si2–N3", "group": "NH₃", "length_ang": 1.944, "bond_order": 0.47, "charge": -0.77, "hydrogen_bonds_accepted": 0, "angle_from_the_leaving_atom": 176}, {"atoms": "Si2–O4", "group": "O(Si)", "length_ang": 1.639, "bond_order": 0.7, "charge": -1.01, "hydrogen_bonds_accepted": 0, "angle_from_the_leaving_atom": 91}, {"atoms": "Si2–O12", "group": "O(P)", "length_ang": 1.666, "bond_order": 0.65, "charge": -0.98, "hydrogen_bonds_accepted": 0, "angle_from_the_leaving_atom": 86}], "imaginary_modes_counted_as_real_per_cm": ["15i"]}, {"point": "held point 1", "what": "No lower saddle was found for this part, in which Si2–N6 breaks. In its place this is the structure relaxed with Si2–N6 held apart, from which DFT falls to the bonded side when it's let go.", "force_left_on_that_bond_eV_per_ang": 0.05, "free_energy_at_25_C_kJ_per_mol": {"ωB97M-V": -10.4, "PBE0-D3(BJ)": -17.7, "r²SCAN-D4": -19.3, "LC-ωPBE-D3(BJ)": -13.9, "ωB97M-V in C-PCM": -5.6}, "energy_without_thermal_terms_by_ωB97M-V_kJ_per_mol": -89.1, "centre": "Si2", "centre's_charge": 1.89, "centre's_neighbours": [{"atoms": "Si2–N6", "group": "NH₂(Si), which leaves", "length_ang": 3.418, "bond_order": 0, "charge": -1.04, "hydrogen_bonds_accepted": 0}, {"atoms": "Si2–N1", "group": "NH₂", "length_ang": 1.695, "bond_order": 0.84, "charge": -1.02, "hydrogen_bonds_accepted": 1, "angle_from_the_leaving_atom": 68}, {"atoms": "Si2–N3", "group": "NH₃", "length_ang": 1.821, "bond_order": 0.58, "charge": -0.8, "hydrogen_bonds_accepted": 0, "angle_from_the_leaving_atom": 171}, {"atoms": "Si2–O4", "group": "O(Si)", "length_ang": 1.605, "bond_order": 0.78, "charge": -1.0, "hydrogen_bonds_accepted": 0, "angle_from_the_leaving_atom": 84}, {"atoms": "Si2–O12", "group": "O(P)", "length_ang": 1.615, "bond_order": 0.75, "charge": -0.97, "hydrogen_bonds_accepted": 0, "angle_from_the_leaving_atom": 74}]}, "the products' complex"]}, "net_reaction": {"about": "That bond's reaction with the neutral reagent, between separate molecules in the continuum with no explicit water, each at 1 mol/L but for water, which is pure. The form of N[Si](N)(O[SiH3])OP(=O)(O)O that is used has NH₃(Si) and O(P) in place of the named form's NH₂(Si) and OH(P), since none was found that is clearly lower by ωB97M-V. Against eight measured equilibria, ωB97M-V's net reactions are 28 kJ/mol (109%) too favourable for the four in which HF replaces a borate's OH, and 6 (47%) off on average for the rest.", "smiles": "N[Si](N)(N[SiH3])O[SiH3] + O=P(O)(O)O >> N[SiH3] + N[Si](N)(O[SiH3])OP(=O)(O)O", "free_energy_at_25_C_kJ_per_mol": {"ωB97M-V": -57.2, "PBE0-D3(BJ)": -58.7, "r²SCAN-D4": -62.4, "LC-ωPBE-D3(BJ)": -60.3, "CCSD(T)": -57.2, "ωB97M-V in C-PCM": -49.7}, "energy_without_thermal_terms_by_ωB97M-V_kJ_per_mol": -71.2}, "other_saddles_or_held_points": {"about": "These are the structures' own B3LYP-D4 energies, with no thermal terms, above the reactants' complex. None is on the paths above.", "list": [{"between": ["intermediate 6", "intermediate 1"], "is_a_saddle": true, "energy_kJ_per_mol": 7.5, "changing_bonds_ang": ["N–H 1.36", "O–H 1.17"]}]}, "starts_in_the_search": 10297, "series": ["Si–NHSiH₃, with NH₂ or OSiH₃ on the centre, in which what changes is the number of OSiH₃ groups on the centre", "Si(OSiH₃)(NH₂)₂–NHSiH₃ with each etchant"], "structures_ang": {"the separate cluster": ["N -0.035 -0.396 -2.389", "Si -0.227 -0.539 -0.695", "N -1.629 -1.474 -0.460", "N 1.040 -1.217 0.255", "Si 2.023 -0.392 1.412", "O -0.251 1.017 -0.133", "Si -1.161 2.187 0.565", "H -0.049 -1.234 -2.967", "H 0.623 0.284 -2.763", "H -2.465 -1.341 -1.025", "H -1.845 -1.887 0.443", "H 1.264 -2.199 0.098", "H 1.221 0.198 2.516", "H 2.969 -1.380 1.990", "H 2.813 0.718 0.814", "H -0.248 3.176 1.188", "H -2.047 1.609 1.606", "H -1.997 2.869 -0.455"], "the reactants' complex": ["N 2.756 -0.946 -1.387", "Si 1.112 -0.638 -1.244", "N 0.726 1.113 -0.913", "O 0.388 -0.895 -2.669", "Si -0.943 -1.422 -3.492", "N 0.469 -1.464 0.102", "Si 0.652 -3.180 0.412", "O 1.611 1.548 4.156", "P 0.964 1.076 2.900", "O -0.563 0.727 3.231", "O 1.012 1.978 1.682", "O 1.642 -0.332 2.505", "O -2.022 1.826 -0.657", "O -1.946 -0.186 1.143", "O -1.007 3.655 1.038", "H 3.258 -0.817 -2.263", "H 3.377 -0.938 -0.581", "H 1.235 1.743 -1.544", "H 0.945 1.416 0.076", "H -1.807 -2.207 -2.579", "H -0.487 -2.266 -4.619", "H -1.685 -0.247 -4.006", "H -0.440 -1.096 0.436", "H 2.009 -3.456 0.938", "H 0.455 -3.985 -0.820", "H -0.367 -3.550 1.420", "H -0.288 1.328 -1.033", "H -1.103 0.413 2.448", "H -1.787 2.596 -0.074", "H -2.733 2.120 -1.246", "H 1.296 -0.714 1.662", "H -2.793 -0.618 1.332", "H -2.131 0.514 0.467", "H -0.268 3.068 1.351", "H -1.537 3.839 1.828"], "saddle 1": ["N -1.346 -0.833 -1.181", "Si 0.224 -0.194 -1.433", "N 1.501 -1.379 -0.826", "O 0.414 -0.493 -3.046", "Si 1.262 -0.317 -4.437", "N 0.752 1.410 -1.231", "Si 1.187 2.370 0.151", "O 1.613 -1.393 1.947", "P 0.341 -0.625 2.165", "O 0.507 0.307 3.429", "O -0.096 0.177 0.946", "O -0.857 -1.590 2.593", "O -1.427 -3.113 0.491", "O -1.490 1.940 3.869", "O -2.431 1.527 1.349", "H -1.888 -0.975 -2.033", "H -1.928 -0.416 -0.459", "H 2.416 -1.159 -1.238", "H 1.279 -2.337 -1.126", "H 2.520 -1.103 -4.368", "H 1.595 1.113 -4.656", "H 0.431 -0.810 -5.559", "H 0.951 1.875 -2.118", "H 2.188 1.736 1.038", "H 0.060 2.897 0.952", "H 1.854 3.561 -0.455", "H 1.639 -1.414 0.216", "H -0.252 0.953 3.611", "H -1.351 -2.410 -0.208", "H -0.697 -3.726 0.317", "H -1.111 -2.215 1.846", "H -1.199 2.860 3.962", "H -1.936 1.894 2.983", "H -1.598 1.030 1.147", "H -3.128 0.854 1.364"], "intermediate 1": ["N -2.469 0.836 2.159", "Si -1.303 0.207 0.643", "N -0.942 1.876 0.310", "O -2.673 -0.446 -0.039", "Si -3.236 -1.899 -0.541", "N -0.411 -0.759 1.766", "Si 0.957 -1.757 1.423", "O 0.506 1.181 -2.507", "P -0.025 -0.273 -2.186", "O 1.134 -1.292 -2.541", "O -1.224 -0.573 -3.004", "O -0.199 -0.365 -0.653", "O 1.640 2.296 1.332", "O 3.542 -0.803 -1.489", "O 2.622 1.827 -1.182", "H -2.913 0.046 2.637", "H -3.234 1.429 1.823", "H -1.567 2.606 0.647", "H -0.633 2.108 -0.632", "H -4.084 -1.705 -1.741", "H -2.134 -2.840 -0.854", "H -4.071 -2.501 0.532", "H -0.692 -0.756 2.744", "H 0.687 -2.846 0.452", "H 1.329 -2.397 2.715", "H 2.147 -1.006 0.950", "H 1.335 1.471 -1.978", "H 2.025 -1.125 -2.119", "H 0.685 2.191 1.063", "H -1.970 1.373 2.875", "H 1.730 3.224 1.595", "H 4.282 -0.973 -2.094", "H 3.742 -1.309 -0.685", "H 3.074 0.956 -1.176", "H 2.345 1.997 -0.246"], "saddle 2": ["N -0.858 1.846 0.456", "Si 0.631 0.937 0.082", "N 1.722 2.328 1.020", "O 1.363 1.439 -1.309", "Si 1.566 0.952 -2.868", "N 1.299 -0.262 1.141", "Si 1.254 -1.984 0.838", "O -0.300 -0.377 -0.722", "P -1.710 -0.553 -1.365", "O -2.537 -1.501 -0.408", "O -1.676 -1.167 -2.721", "O -2.358 0.870 -1.328", "O 0.277 -3.040 -3.228", "O -2.923 -0.626 2.014", "O -0.625 -0.065 3.366", "H -0.749 2.858 0.548", "H -1.320 1.522 1.311", "H 1.579 3.257 0.611", "H 2.728 2.141 0.945", "H 2.595 1.833 -3.468", "H 0.303 1.090 -3.630", "H 2.030 -0.454 -2.926", "H 2.088 0.016 1.726", "H -0.083 -2.569 1.077", "H 1.725 -2.368 -0.514", "H 2.194 -2.576 1.828", "H 1.508 2.411 2.019", "H -2.665 -1.153 0.537", "H 1.005 -2.792 -2.638", "H -0.419 -2.366 -3.044", "H -1.803 1.454 -0.570", "H -2.092 -0.423 2.516", "H -3.417 0.208 1.990", "H 0.080 -0.148 2.685", "H -0.414 -0.739 4.030"], "intermediate 2": ["N 1.927 1.280 0.146", "Si 0.020 0.858 0.190", "N -1.884 0.414 0.105", "O -0.338 2.423 -0.170", "Si -0.752 3.593 -1.237", "N 0.154 0.311 1.812", "Si -0.963 -0.303 2.990", "O -0.767 -1.642 -2.822", "P 0.166 -1.622 -1.646", "O -0.559 -2.384 -0.442", "O 1.560 -2.154 -1.841", "O 0.288 -0.114 -1.139", "O 1.110 -2.973 1.547", "O -2.436 0.503 -2.752", "O 3.039 -1.458 0.297", "H 2.215 1.965 0.852", "H 2.501 0.429 0.273", "H -2.093 -0.568 0.315", "H -2.213 0.555 -0.870", "H -0.334 4.901 -0.679", "H -0.071 3.367 -2.536", "H -2.220 3.598 -1.450", "H 1.901 -2.471 1.233", "H -0.182 -0.656 4.197", "H -1.994 0.707 3.352", "H -1.691 -1.499 2.498", "H -2.481 0.996 0.701", "H -3.321 0.228 -3.032", "H 1.376 -3.904 1.522", "H 0.048 -2.633 0.319", "H 2.188 1.673 -0.763", "H 2.613 -1.729 -0.561", "H -1.868 -0.305 -2.853", "H 1.096 0.357 2.199", "H 3.963 -1.744 0.242"], "saddle 3": ["N 1.607 1.178 0.991", "Si 0.773 0.936 -0.749", "N 0.146 0.294 -2.486", "O 2.249 1.293 -1.468", "Si 3.658 0.567 -1.873", "N -0.076 2.449 -0.781", "Si -1.639 2.788 -0.148", "O 0.038 -1.926 1.590", "P 0.103 -1.468 0.159", "O -0.701 -2.438 -0.792", "O -0.507 -0.005 0.002", "O 1.467 -1.209 -0.471", "O -2.941 -3.417 0.111", "O -0.312 0.320 3.216", "O -2.182 -3.034 2.685", "H 0.944 1.097 1.777", "H 2.033 2.107 1.042", "H 0.563 -0.598 -2.768", "H 0.378 0.974 -3.216", "H 4.353 0.029 -0.676", "H 4.522 1.593 -2.506", "H 3.439 -0.537 -2.842", "H -1.359 -2.601 2.344", "H -2.721 2.022 -0.824", "H -1.754 2.494 1.307", "H -1.906 4.236 -0.350", "H -0.870 0.167 -2.505", "H -1.581 -2.803 -0.438", "H -3.697 -2.860 -0.130", "H -2.821 -3.292 1.089", "H 2.353 0.501 1.173", "H -2.651 -2.339 3.172", "H -1.101 0.754 2.856", "H 0.423 3.238 -1.188", "H -0.233 -0.513 2.697"], "intermediate 3": ["N 0.605 1.690 1.879", "Si -0.016 1.317 0.048", "N -0.626 0.744 -1.725", "O 1.588 1.260 -0.493", "Si 2.962 0.391 -0.446", "N -0.282 3.020 -0.305", "Si 0.861 4.110 -0.970", "O -1.760 -0.878 2.473", "P -1.549 -0.464 1.063", "O -2.474 -1.250 0.060", "O -1.715 1.059 0.710", "O -0.056 -0.511 0.545", "O -3.083 -3.674 0.685", "O 0.473 -2.695 -1.026", "O -0.674 -4.812 0.241", "H -0.152 2.040 2.473", "H 1.325 2.417 1.865", "H -0.437 -0.242 -1.929", "H -0.150 1.292 -2.445", "H 3.304 -0.002 0.947", "H 4.063 1.225 -0.990", "H 2.856 -0.845 -1.265", "H -0.186 -4.066 -0.195", "H 2.081 4.279 -0.131", "H 1.337 3.722 -2.327", "H 0.210 5.444 -1.088", "H -1.630 0.890 -1.859", "H -2.736 -2.196 0.344", "H -3.323 -3.760 1.621", "H -2.215 -4.152 0.589", "H 1.008 0.879 2.358", "H -0.176 -5.003 1.050", "H 1.425 -2.730 -1.205", "H -1.203 3.396 -0.092", "H 0.347 -1.896 -0.460"], "saddle 4": ["N 0.236 1.337 1.895", "Si -0.697 0.526 0.385", "N -1.856 2.163 0.529", "O -1.847 -0.278 1.349", "Si -3.356 -0.890 1.209", "N 0.453 -0.914 0.427", "Si 0.156 -2.241 1.532", "O -1.181 2.304 -2.661", "P -0.508 1.105 -2.077", "O 0.288 0.267 -3.062", "O 0.363 1.465 -0.762", "O -1.478 0.181 -1.195", "O 1.008 -1.842 -1.904", "O 3.070 1.135 -0.751", "O 3.571 -1.394 -1.622", "H -0.232 1.116 2.780", "H 1.200 1.004 1.990", "H -2.221 2.311 1.474", "H -2.672 2.083 -0.084", "H -3.723 -1.505 2.509", "H -4.333 0.187 0.894", "H -3.442 -1.924 0.148", "H 0.695 -1.511 -0.907", "H 1.339 -3.139 1.448", "H 0.006 -1.831 2.950", "H -1.035 -3.013 1.111", "H -1.378 3.025 0.253", "H 3.466 -0.446 -1.345", "H 3.467 1.849 -1.272", "H 0.719 -1.024 -2.484", "H 0.302 2.359 1.844", "H 2.017 -1.777 -1.864", "H 2.094 1.291 -0.797", "H 1.428 -0.608 0.507", "H 4.080 -1.369 -2.447"], "intermediate 4": ["N -0.612 1.588 0.262", "Si 0.230 -0.170 0.103", "N 1.132 -1.878 -0.134", "O 1.717 0.550 0.467", "Si 2.666 0.831 1.767", "N 0.402 0.148 -1.785", "Si 1.844 1.079 -2.364", "O -1.715 -2.679 1.736", "P -1.673 -1.221 1.364", "O -2.863 -0.398 1.786", "O -1.339 -0.975 -0.192", "O -0.267 -0.549 1.776", "O 0.762 -3.676 2.191", "O -3.622 1.204 -0.263", "O -2.132 1.205 -2.625", "H -1.611 1.601 0.015", "H -0.156 2.322 -0.285", "H 0.662 -2.490 -0.809", "H 1.163 -2.419 0.749", "H 3.898 1.507 1.293", "H 1.982 1.709 2.752", "H 3.039 -0.438 2.442", "H -0.481 0.607 -2.114", "H 1.679 1.209 -3.829", "H 1.805 2.407 -1.726", "H 3.058 0.307 -2.050", "H 2.101 -1.774 -0.448", "H -3.431 0.625 0.523", "H -0.174 -3.358 2.099", "H 1.061 -3.326 3.043", "H -0.553 1.891 1.238", "H -2.114 2.118 -2.950", "H -4.113 1.965 0.079", "H 0.372 -0.754 -2.278", "H -2.718 1.229 -1.834"], "saddle 5": ["N 0.674 -1.480 -1.055", "Si 0.374 0.259 -0.393", "N 1.895 0.923 -1.228", "O -0.844 0.535 -1.453", "Si -1.923 1.753 -1.750", "N -2.046 -1.349 0.701", "Si -3.151 -1.880 -0.515", "O 0.123 1.741 0.563", "P 0.643 1.097 1.945", "O 1.985 1.619 2.370", "O 0.823 -0.322 1.154", "O -0.423 1.039 2.994", "O -3.047 1.181 2.341", "O 3.384 -2.022 -0.198", "O 3.889 0.545 0.781", "H 0.580 -1.561 -2.073", "H 1.623 -1.817 -0.785", "H 2.737 0.832 -0.614", "H 2.124 0.467 -2.120", "H -2.834 1.951 -0.601", "H -2.703 1.354 -2.942", "H -1.199 3.016 -2.031", "H -2.083 1.171 2.567", "H -2.408 -2.682 -1.522", "H -3.731 -0.679 -1.161", "H -4.280 -2.724 -0.030", "H 1.791 1.924 -1.429", "H 3.634 -1.175 0.233", "H 4.735 1.016 0.804", "H -3.105 1.729 1.544", "H -0.004 -2.129 -0.644", "H 3.303 0.974 1.460", "H 3.429 -2.684 0.508", "H -2.358 -0.569 1.287", "H -1.608 -2.053 1.294"], "the products' complex": ["N -1.036 -1.913 0.200", "Si 0.430 -1.298 -0.447", "N 1.768 -1.425 0.619", "O 0.834 -2.014 -1.849", "Si 1.383 -1.863 -3.395", "N -2.056 0.482 1.575", "Si -3.442 0.290 2.720", "O 1.493 2.083 0.406", "P 0.888 1.701 -0.916", "O 2.043 1.407 -1.978", "O -0.093 2.638 -1.552", "O 0.135 0.294 -0.736", "O 3.882 -0.114 -0.791", "O 0.426 1.165 2.674", "O -2.566 2.390 -0.456", "H -1.797 -2.103 -0.454", "H -0.958 -2.695 0.851", "H 3.230 -0.635 -0.251", "H 1.697 -0.926 1.507", "H 0.659 -0.771 -4.086", "H 1.130 -3.148 -4.086", "H 2.838 -1.579 -3.393", "H -2.258 1.175 0.810", "H -3.683 1.616 3.321", "H -3.026 -0.708 3.723", "H -4.592 -0.174 1.919", "H 2.128 -2.364 0.796", "H 0.426 1.891 3.315", "H 4.260 -0.753 -1.414", "H 2.810 0.888 -1.591", "H -1.786 -0.419 1.102", "H -3.157 2.038 -1.138", "H 0.852 1.537 1.853", "H -1.174 0.806 2.051", "H -1.688 2.502 -0.907"], "saddle 6": ["N -1.623 -0.059 -0.494", "Si 0.102 0.621 0.081", "N 1.877 1.209 0.608", "O -0.348 2.164 -0.167", "Si -1.267 3.386 -0.770", "N -0.143 -0.065 1.744", "Si -1.689 0.058 2.659", "O 0.412 -1.571 -3.194", "P 0.862 -1.769 -1.759", "O -0.121 -2.597 -0.920", "O 2.305 -2.218 -1.603", "O 0.832 -0.272 -1.082", "O 0.576 -2.477 1.549", "O 3.063 -1.579 0.882", "O -1.419 0.382 -3.326", "H -1.710 0.145 -1.513", "H -1.652 -1.086 -0.429", "H 1.901 1.860 1.401", "H 2.326 1.694 -0.175", "H -2.627 2.887 -1.088", "H -1.351 4.451 0.255", "H -0.629 3.913 -1.998", "H 0.173 -1.271 1.681", "H -1.338 -0.095 4.085", "H -2.306 1.373 2.386", "H -2.566 -1.034 2.190", "H 2.480 0.401 0.834", "H 3.933 -1.940 1.106", "H 1.557 -2.342 1.481", "H 0.287 -2.663 0.583", "H -2.471 0.317 -0.059", "H -0.754 -0.362 -3.369", "H 2.891 -1.839 -0.070", "H 0.593 0.280 2.373", "H -2.159 0.098 -3.882"], "intermediate 5": ["N -0.520 -1.298 1.696", "Si 0.180 -0.699 0.089", "N 1.927 -0.805 0.853", "O 0.512 -1.882 -0.965", "Si 0.349 -2.895 -2.249", "N -1.647 -0.458 -0.561", "Si -1.765 0.365 -2.176", "O 1.368 1.853 1.890", "P 0.939 2.278 0.488", "O 2.089 2.721 -0.400", "O -0.266 3.204 0.474", "O 0.377 0.892 -0.218", "O 3.556 0.576 -1.125", "O -0.742 0.941 3.280", "O -2.407 1.754 1.172", "H 0.075 -1.993 2.164", "H -0.622 -0.488 2.384", "H 2.615 -0.512 0.131", "H 2.025 -0.114 1.613", "H 1.266 -2.456 -3.325", "H -1.052 -2.855 -2.736", "H 0.689 -4.266 -1.807", "H -2.116 0.186 0.113", "H -2.974 -0.176 -2.834", "H -0.559 0.031 -2.956", "H -1.889 1.811 -1.937", "H 2.210 -1.727 1.199", "H -1.481 1.307 2.747", "H 3.305 0.354 -2.034", "H 3.042 1.405 -0.911", "H -1.450 -1.726 1.620", "H -3.227 2.267 1.131", "H 0.066 1.361 2.871", "H -2.194 -1.328 -0.558", "H -1.676 2.373 0.880"], "saddle 7": ["N -0.482 -1.260 1.702", "Si 0.196 -0.742 0.130", "N 1.974 -0.854 0.849", "O 0.543 -1.867 -0.992", "Si 0.348 -2.862 -2.280", "N -1.652 -0.495 -0.543", "Si -1.779 0.336 -2.148", "O 1.232 1.862 1.941", "P 0.910 2.247 0.489", "O 2.131 2.674 -0.303", "O -0.282 3.184 0.376", "O 0.402 0.853 -0.212", "O 3.599 0.572 -1.113", "O -0.802 0.828 3.072", "O -2.433 1.834 1.205", "H 0.127 -1.875 2.249", "H -0.676 -0.202 2.469", "H 2.651 -0.528 0.132", "H 2.089 -0.218 1.649", "H 1.206 -2.391 -3.391", "H -1.073 -2.851 -2.711", "H 0.736 -4.234 -1.882", "H -2.130 0.123 0.138", "H -2.984 -0.205 -2.814", "H -0.575 0.022 -2.939", "H -1.915 1.781 -1.902", "H 2.260 -1.793 1.142", "H -1.553 1.263 2.581", "H 3.319 0.363 -2.016", "H 3.077 1.385 -0.863", "H -1.394 -1.723 1.654", "H -3.220 2.391 1.290", "H 0.036 1.331 2.725", "H -2.183 -1.375 -0.545", "H -1.701 2.425 0.859"], "intermediate 6": ["N -0.666 -1.359 1.695", "Si -0.044 -0.858 0.168", "N 1.774 -1.147 0.793", "O 0.151 -1.906 -1.077", "Si 0.973 -2.574 -2.326", "N -1.871 -0.432 -0.444", "Si -2.017 0.365 -2.060", "O 1.321 1.809 1.851", "P 0.912 2.111 0.335", "O 2.174 2.419 -0.415", "O -0.205 3.116 0.281", "O 0.333 0.722 -0.200", "O 3.493 0.169 -1.169", "O -0.818 1.074 3.243", "O -2.474 1.977 1.214", "H -0.094 -1.945 2.300", "H -0.774 0.169 2.849", "H 2.460 -0.816 0.088", "H 1.977 -0.620 1.649", "H 1.525 -1.512 -3.202", "H 0.037 -3.423 -3.099", "H 2.088 -3.406 -1.809", "H -2.280 0.225 0.247", "H -3.331 -0.028 -2.614", "H -0.933 -0.107 -2.939", "H -1.953 1.821 -1.853", "H 1.985 -2.130 0.991", "H -1.528 1.495 2.707", "H 3.262 -0.006 -2.094", "H 3.040 1.026 -0.951", "H -1.643 -1.631 1.783", "H -3.238 2.571 1.200", "H 0.535 1.615 2.450", "H -2.454 -1.277 -0.414", "H -1.717 2.490 0.824"], "held point 1": ["N -0.289 -1.409 1.338", "Si 0.730 -0.831 0.114", "N 2.414 -0.995 0.789", "O 0.776 -1.617 -1.285", "Si 0.418 -2.944 -2.207", "N -2.572 -0.415 -0.665", "Si -2.424 0.092 -2.309", "O 1.174 2.033 1.873", "P 0.841 2.247 0.331", "O 2.086 2.738 -0.339", "O -0.427 3.021 0.137", "O 0.551 0.743 -0.200", "O 3.923 0.788 -0.684", "O -0.826 0.848 3.103", "O -2.610 1.978 1.335", "H 0.011 -2.230 1.866", "H -0.664 -0.007 2.640", "H 3.089 -0.380 0.247", "H 2.478 -0.698 1.772", "H 0.434 -2.528 -3.625", "H -0.916 -3.464 -1.830", "H 1.451 -3.978 -1.966", "H -2.728 0.318 0.032", "H -3.687 0.571 -2.945", "H -1.945 -1.057 -3.118", "H -1.444 1.199 -2.377", "H 2.777 -1.957 0.748", "H -1.576 1.246 2.597", "H 4.764 1.048 -0.278", "H 3.323 1.575 -0.576", "H -1.271 -1.501 1.069", "H -3.218 2.682 1.604", "H 0.409 1.652 2.417", "H -3.194 -1.202 -0.478", "H -1.860 2.433 0.868"]}, "run_times": ["search by a learned potential (OrbMol-v2) plus a model of solvation (35 atoms): 1,215 s on 32 vCPUs (AMD EPYC).", "convergence of saddles, with the descents to their ends, by B3LYP-D4 in C-PCM water, in PySCF, 9 runs (35 atoms): 834 to 1,808 s each on 16 vCPUs (AMD EPYC, Intel Xeon).", "relaxation of the lowest candidates by B3LYP-D4 in C-PCM water, in PySCF, 9 runs (35 atoms): 79 to 1,184 s each on 16 vCPUs (AMD EPYC, Intel Xeon).", "vibrations by B3LYP-D4 in C-PCM water, in PySCF, 16 runs (35 atoms): 1,222 to 1,896 s each on 32 vCPUs (AMD EPYC, Intel Xeon).", "search by a learned potential (OrbMol-v2) plus a model of solvation, 3 runs (17 to 19 atoms): 200 to 428 s each on 16 vCPUs (AMD EPYC, Intel Xeon).", "relaxation of the lowest candidates by B3LYP-D4 in C-PCM water, in PySCF, 2 runs (18 to 19 atoms): 219 to 259 s each on 8 vCPUs (AMD EPYC, Intel Xeon).", "vibrations by B3LYP-D4 in C-PCM water, in PySCF, 3 runs (17 to 19 atoms): 212 to 297 s each on 16 vCPUs (AMD EPYC).", "relaxation of the lowest candidates by B3LYP-D4 in C-PCM water, in PySCF, 3 runs (7 to 17 atoms): 19 to 276 s each on 4 vCPUs (AMD EPYC).", "search by a learned potential (OrbMol-v2) plus a model of solvation, 2 runs (7 to 8 atoms): 22 to 161 s each on 4 vCPUs (AMD EPYC).", "vibrations by B3LYP-D4 in C-PCM water, in PySCF, 2 runs (7 to 8 atoms): 32 to 79 s each on 4 vCPUs (AMD EPYC).", "def2-TZVPD single points in PySCF, in four functionals in SMD water, and in ωB97M-V also in C-PCM and a vacuum, 16 runs (35 atoms): 1,076 to 1,636 s each on 8 vCPUs (AMD EPYC, Intel Xeon).", "def2-TZVPD single points in PySCF, in four functionals in SMD water, and in ωB97M-V also in C-PCM and a vacuum, 5 runs (7 to 19 atoms): 45 to 480 s each on 4 vCPUs (AMD EPYC)."]}